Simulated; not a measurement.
{"formula": "Pr4NS3Cl3", "space_group": "P6_3mc", "property": "Raman spectrum", "method": {"name": "harmonic modes at Γ, from force constants, Born charges and Raman tensors by perturbation theory in r²SCAN, with Placzek's formula for a powder's areas at 532 nm and 300 K, off resonance", "program": "Our DFT code, with our own scripts for the modes, their symmetries and their areas", "known_error": "In our tests on 40 insulators, half of 110 measured Raman lines were met within 1.4%, and nine in ten within 7%; the line of largest area was the one that is measured strongest in 8 of 10 crystals (whose spectra we took from memory), and no efficiency was set against a measured one."}, "notes": ["Strongest means of largest area. Widths aren't calculated, and a narrow line may stand taller.", "Only a few kinds of bond are examined in naming a mode's motion, so it may also stretch others.", "Our tests of these vibrations against measurement had no crystal with a partly filled 4f shell in the core.", "Stability away from Γ wasn't calculated.", "The remaining notes are on the crystal's structure and ground state.", "Pr is calculated as trivalent, with its 4f electrons held in the core, so their moment and levels are left out. Its PAW file is pslibrary's, regenerated with an added f projector that was set by agreement with VASP.", "The gap in r²SCAN is usually too narrow, but the 4f levels that are left out, above all Pr's and Tb's, can really lie inside a wide gap, and make the real one narrower still."], "caution": "Some of these results are doubtful; see the notes after them.", "values": {"lines_allowed_by_symmetry": 28, "strongest_line_cm-1": 247, "strongest_line_percent_of_area": 13, "strongest_line_efficiency_1e-9_per_cm_per_sr": 170, "total_efficiency_1e-9_per_cm_per_sr": 1400, "lines": [{"frequency_cm-1": 34, "symmetry": "E2", "area_percent_of_strongest": null, "kinetic_energy_and_motion": "Pr 83%, S 16%"}, {"frequency_cm-1": 71, "symmetry": "E1", "area_percent_of_strongest": 21, "kinetic_energy_and_motion": "Pr 59%, Cl 35%; stretches Pr–Cl"}, {"frequency_cm-1": 81, "symmetry": "E2", "area_percent_of_strongest": 4, "kinetic_energy_and_motion": "Pr 82%; shifts Pr₄N groups"}, {"frequency_cm-1": 86, "symmetry": "E1", "area_percent_of_strongest": 5, "kinetic_energy_and_motion": "Pr 55%, Cl 44%"}, {"frequency_cm-1": 88, "symmetry": "E2", "area_percent_of_strongest": 2, "kinetic_energy_and_motion": "Pr 81%, Cl 17%"}, {"frequency_cm-1": 91, "symmetry": "E2", "area_percent_of_strongest": 10, "kinetic_energy_and_motion": "Cl 85%; stretches Pr–Cl"}, {"frequency_cm-1": 101, "symmetry": "E1", "area_percent_of_strongest": 15, "kinetic_energy_and_motion": "Pr 75%, Cl 22%; bends Pr₄N groups"}, {"frequency_cm-1": 112, "symmetry": "A1", "area_percent_of_strongest": 2, "kinetic_energy_and_motion": "Cl 90%; stretches Pr–Cl"}, {"frequency_cm-1": 128, "symmetry": "E2", "area_percent_of_strongest": 3, "kinetic_energy_and_motion": "Pr 69%, S 17%; bends Pr₄N groups"}, {"frequency_cm-1": 131, "symmetry": "E1", "area_percent_of_strongest": 9, "kinetic_energy_and_motion": "Pr 94%; bends Pr₄N groups"}, {"frequency_cm-1": 143, "symmetry": "A1", "area_percent_of_strongest": 96, "kinetic_energy_and_motion": "Pr 86%; bends Pr₄N groups"}, {"frequency_cm-1": 161, "symmetry": "E2", "area_percent_of_strongest": 27, "kinetic_energy_and_motion": "Cl 57%, Pr 24%, S 19%; stretches Pr–Cl"}, {"frequency_cm-1": 164, "symmetry": "E1", "area_percent_of_strongest": "<1", "kinetic_energy_and_motion": "Cl 83%, Pr 15%; stretches Pr–Cl"}, {"frequency_cm-1": 170, "symmetry": "A1", "area_percent_of_strongest": 63, "kinetic_energy_and_motion": "Cl 70%, Pr 27%; stretches Pr–Cl"}, {"frequency_cm-1": 188, "symmetry": "E1", "area_percent_of_strongest": 11, "kinetic_energy_and_motion": "Cl 51%, S 31%, Pr 18%; stretches Pr–Cl"}, {"frequency_cm-1": 191, "symmetry": "E2", "area_percent_of_strongest": 23, "kinetic_energy_and_motion": "S 66%, Cl 20%; stretches Pr–S"}, {"frequency_cm-1": 195, "symmetry": "A1", "area_percent_of_strongest": 46, "kinetic_energy_and_motion": "S 83%; stretches Pr–S"}, {"frequency_cm-1": 204, "symmetry": "E2", "area_percent_of_strongest": 12, "kinetic_energy_and_motion": "S 47%, Cl 43%; stretches Pr–S and Pr–Cl"}, {"frequency_cm-1": 210, "symmetry": "A1", "area_percent_of_strongest": 50, "kinetic_energy_and_motion": "Pr 89%; stretches Pr–N symmetrically"}, {"frequency_cm-1": 215, "symmetry": "E1", "area_percent_of_strongest": 46, "kinetic_energy_and_motion": "S 75%, Cl 21%; stretches Pr–S"}, {"frequency_cm-1": 219, "symmetry": "E2", "area_percent_of_strongest": 10, "kinetic_energy_and_motion": "S 57%, Cl 41%; stretches Pr–S and Pr–Cl"}, {"frequency_cm-1": 234, "symmetry": "E1", "area_percent_of_strongest": 45, "kinetic_energy_and_motion": "S 85%; stretches Pr–S"}, {"frequency_cm-1": 245, "symmetry": "E2", "area_percent_of_strongest": 75, "kinetic_energy_and_motion": "S 67%, Pr 19%; stretches Pr–S"}, {"frequency_cm-1": 247, "symmetry": "A1", "area_percent_of_strongest": 100, "kinetic_energy_and_motion": "S 96%; stretches Pr–S"}, {"frequency_cm-1": 267, "symmetry": "E1", "area_percent_of_strongest": 4, "kinetic_energy_and_motion": "S 82%; stretches Pr–S"}, {"frequency_cm-1": 465, "symmetry": "A1", "area_percent_of_strongest": 73, "kinetic_energy_and_motion": "N 96%; stretches Pr–N antisymmetrically"}, {"frequency_cm-1": 505, "symmetry": "E1", "area_percent_of_strongest": 9, "kinetic_energy_and_motion": "N 93%; stretches Pr–N antisymmetrically"}, {"frequency_cm-1": 511, "symmetry": "E2", "area_percent_of_strongest": 35, "kinetic_energy_and_motion": "N 95%; stretches Pr–N antisymmetrically"}], "optical_modes_by_where_symmetry_allows_them": {"Raman": "11E2", "Raman and infrared": "7A1 + 10E1", "neither Raman nor infrared": "3A2 + 8B1 + 3B2"}, "mean_electronic_permittivity": 5.28}, "structure": {"cell": {"a": 9.407, "c": 6.938}, "sites": [["Pr", "2b", "1/3", "2/3", 0], ["Pr", "6c", 0.2014, 0.7986, 0.4639], ["N", "2b", "1/3", "2/3", 0.3438], ["S", "6c", 0.4682, 0.5318, 0.743], ["Cl", "6c", 0.1312, 0.8688, 0.0729]], "relaxed_in": "r²SCAN", "starting_structure": "a measured one from the Crystallography Open Database"}, "ground_state": {"method": "r²SCAN", "program": "our DFT code", "energy_above_hull_meV_per_atom": 0, "magnetic_order_without_4f_moments": "none"}, "notes_on_the_results": {"notes": ["Its lines under 50 cm⁻¹ aren't counted among the strongest, in the shares or in the efficiencies. They lie close to the laser's own line, and their areas go nearly as the inverse square of an unsure frequency. As calculated, and in percent of the strongest line above 50 cm⁻¹, the area is 69 at 34 cm⁻¹.", "The line at 143 cm⁻¹ is 96% as strong as the strongest, so a small error could make them change places.", "In the vibration at 247 cm⁻¹, with the largest move of an atom taken as 0.1 Å, the first-order changes of length include −0.06 to +0.10 Å for Pr–S (2.83 to 3.24 Å long, and changing most at 2.83).", "For the three strongest lines above 50 cm⁻¹, the sites with at least 15% of the kinetic energy are: S (96%) in the A1 line at 247 cm⁻¹; Pr1 (61%) and Pr2 (25%) in the A1 line at 143 cm⁻¹; S (67%) in the E2 line at 245 cm⁻¹. An element's sites are numbered in the structure's order.", "Polar modes are given at their transverse frequencies, with only the Raman area that is scattered within about 15 cm⁻¹ of those. Their longitudinal and oblique waves scatter at other frequencies, up to 541 cm⁻¹, and are left out of the lines, the total and the shares."]}, "run_times": {"this_property": ["Our DFT code, r²SCAN DFPT Γ-point phonons, permittivity and Born charges with their ground state (22 atoms, 36 k-points, 6×6×6 k-mesh for the field's response in a reduced basis): 17 min on 16 vCPUs (Intel Xeon).", "Our DFT code, r²SCAN DFPT Raman tensors and χ⁽²⁾ with their ground state (22 atoms, 12 k-points, 96-point k-mesh for the field's response in a reduced basis): 30 min on 16 vCPUs (Intel Xeon).", "Together these used 12 vCPU-hours."]}}